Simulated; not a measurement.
{"film": "amorphous LaAlO₃", "guest": "Li", "method": "Plane-wave PAW DFT in our DFT code, at Γ, in fixed periodic cells with one added atom of the guest. Many starts were proposed by a learned potential, and r²SCAN found every structure here, with a cutoff of 330 eV, coarse grids and a held total spin. Energies are single points at those structures, with a free spin and the program's search for lower electronic states, in r²SCAN, r²SCAN+rVV10 and PBEsol at 570 eV, and in HSE06 and DD-PBE0 at 510 eV. (The cutoffs are smooth, and the program's warnings quote their upper ends, 10% higher.) Another method may prefer another site, spin or path than r²SCAN's. DD-PBE0 is PBE0 with 1/ε∞ of exact exchange, here 0.29. A full shell with a wide gap was tested for a magnetic state only in r²SCAN. There is no spin–orbit coupling, and no thermal or zero-point term. A cell's highest filled and lowest empty Kohn–Sham levels are given where they lie at the guest, shifted for its images, which can put them outside the gap.", "cells": "The film is modelled by 6 periodic cells, with no surface, which were chosen from 8 for a low energy and a wide gap. First the learned potential PET-MAD-S 1.6 quenched them from the melt at a median rate of about 60 K/ps, with springs to keep hot anions from pairing. r²SCAN, in an earlier build of our DFT code, then aged each by keeping whichever of over 100 local disturbances lowered it, and r²SCAN+rVV10 relaxed it to zero stress. This record uses 2 of them.", "check_against_measurements": "We found no measured energy of solution or charge level to check these against. Ten ions' bonds in silica, two silicate glasses and As₂Se₃ were a mean of 3.7% from those in X-ray absorption, and mostly too long, which missed our mark of 3%. The measured ions have compensating charges nearby, which these lack, and six are in a glass of another composition.", "known_errors": "Cells scatter by a median 0.14 eV, and in 10 trials another seed's first search moved the stablest energy by a mean of 0.15 eV (each about 6% of a typical one), and at worst by 0.65 eV. In cells four times as large, 9 energies at charge +1 moved by a mean of 0.02 eV (about 1%), 16 at +2 by 0.10 eV (2%), and 10 at higher charges by 0.25 eV (5%), and at worst by 0.53 eV. About a tenth of charged sites have a potential that is centred away from the guest, and can be further off. VASP's r²SCAN, at the same structures, differed from 21 energies of solution by a mean of 0.04 eV (1.5%). A search twice as hard found a site over 0.1 eV lower for 16 of 81 charges, and ended that much higher for 3. Real films have rarer and deeper sites, and other defects, than a few small cells do, and their density may differ.", "film_alone": {"atoms_in_a_cell": {"Al": 21, "La": 21, "O": 63}, "density_g_per_cm3": 4.99, "r²SCAN_permittivity_at_Γ_as_a_median_of_three_cells": {"static": 16.14, "optical": 3.48}, "gap_at_Γ_eV": {"r²SCAN": 4.15, "r²SCAN+rVV10": 4.06, "PBEsol": 3.61, "HSE06": 5.2, "DD-PBE0": 6.3}}, "definitions": "An energy of solution is that of moving one atom from its own crystal (bcc Li, relaxed in each semilocal method on a dense mesh), or from the vacuum, to the lowest site found in a cell. Any electrons go to or from the middle of that method's gap. A real contact sets another Fermi level, and each eV higher adds the charge × 1 eV, so a negative energy needn't mean that the metal dissolves. A charge is the whole cell's, and needn't be the guest's oxidation state. Its images are corrected by Kumagai and Oba's scheme. Charges from 0 to +1 were tried. A learned potential relaxed over 100 starts in a cell, in its voids and its bonds, and at each charge r²SCAN relaxed the lowest few and some others. The guest replaces no atom, so a slow reaction with the film could end lower. A charge has values only if r²SCAN leaves no loose electron, hole or spin in the film in at least half of the cells, though the film's own bonds may take up or give a pair of electrons. A level under 0 or over the gap lies in a band. Two of the film's atoms count as bonded up to 0.33 Å over their covalent radii's sum, unless both are Si, Ge, B or P and they share two or more N, O or C neighbours. A bond is listed as broken or made only if their distance also changes by over 0.5 Å, and a metal's contacts with metals, Si or Ge aren't listed.", "stablest_charge_at_mid-gap": {"r²SCAN": "+1", "r²SCAN+rVV10": "+1", "PBEsol": "+1", "HSE06": "+1", "DD-PBE0": "+1"}, "its_mean_energy_of_solution_eV": {"from_its_crystal": {"r²SCAN": -1.8, "r²SCAN+rVV10": -1.88, "PBEsol": -1.78}, "from_the_free_atom": {"r²SCAN": -3.37, "r²SCAN+rVV10": -3.5, "PBEsol": -3.46, "HSE06": -3.51, "DD-PBE0": -3.61}}, "references'_moments_μB": {"the_free_atom": 1.0}, "methods_agree_on": {"the_sign_from_its_crystal": true, "the_sign_from_the_free_atom": true}, "by_charge": {"+1": {"mean_from_its_crystal_eV": {"r²SCAN": -1.8, "r²SCAN+rVV10": -1.88, "PBEsol": -1.78}, "mean_from_the_free_atom_eV": {"r²SCAN": -3.37, "r²SCAN+rVV10": -3.5, "PBEsol": -3.46, "HSE06": -3.51, "DD-PBE0": -3.61}, "r²SCAN_lowest_sites": {"cell 1": {"from_its_crystal_eV": -1.8, "charge_correction_in_that_eV": 0.11, "film's_bonds_changed": "none", "neighbours_Å": "O 1.77, O 1.91, O 1.95, O 2.03", "guest's_Bader_charge_e": 0.88, "cell's_moment_μB": 0, "atoms_within_3.6_Å_of_the_guest_xyz": "O -1.63 0.50 -0.49; O 0.92 0.20 1.67; O 1.04 -1.57 -0.48; O 1.35 1.14 -0.99; Al 1.81 -1.17 1.04; Al 2.12 -0.42 -1.50; Al -2.78 -0.83 -0.32; La -0.54 1.58 -2.44; Al 0.25 1.14 2.97; O 3.16 -0.41 0.22; O 1.09 -0.50 -3.00; La 2.45 2.01 0.71; O -2.25 -2.50 -0.22; La -2.37 2.33 0.75; O -1.42 1.58 2.78"}, "cell 2": {"from_its_crystal_eV": -1.8, "charge_correction_in_that_eV": 0.1, "film's_bonds_changed": {"broken": {"Al–O": 1, "La–O": 3}, "made": {"Al–O": 1, "La–O": 2}}, "neighbours_Å": "O 1.92, O 1.97, O 2.02, O 2.06, La 2.85", "guest's_Bader_charge_e": 0.89, "cell's_moment_μB": 0, "atoms_within_3.6_Å_of_the_guest_xyz": "O -0.33 -1.59 1.02; O -1.36 1.13 -0.87; O 1.65 0.91 0.72; O 0.81 -1.14 -1.52; La 2.12 -1.84 0.48; Al -2.44 1.41 0.43; Al -1.56 -1.27 2.21; La -0.88 -0.19 -2.89; O -2.67 0.01 1.54; La 2.47 1.58 -1.44; Al 0.52 -2.79 -2.08; Al 2.65 0.95 2.17; O -1.85 2.72 1.42"}}}}, "charges_with_no_value": {"0": "In r²SCAN an electron lies in the film, away from the guest, in most or all of the cells."}, "run_times": ["the guest's starting places, by geometry alone, 2 runs: 8 to 10 s each on 4 vCPUs (AMD EPYC).", "relaxations with a learned potential, and not DFT, 8 runs (106 atoms): 4 to 18 s each on one shared H100.", "relaxations at each charge, in r²SCAN at the searches' cutoff, in our DFT code, 2 runs (106 atoms): 703 to 746 s each on 8 vCPUs (AMD EPYC).", "single points in r²SCAN, then r²SCAN+rVV10, then PBEsol, with the search for lower states, in our DFT code, 4 runs (105 to 106 atoms): 85 to 359 s each on 8 vCPUs (AMD EPYC, AMD EPYC 9755, Intel Xeon).", "single points in HSE06, then DD-PBE0, with the search for lower states, in our DFT code, 2 runs (105 atoms): 16 to 19 s each on one H200.", "single points in HSE06, then DD-PBE0, with the search for lower states, in our DFT code, 2 runs (106 atoms): 137 to 191 s each on 16 vCPUs (AMD EPYC).", "relaxations of the film with the guest taken out, in r²SCAN at the searches' cutoff, in our DFT code, 2 runs (105 atoms): 178 to 206 s each on 4 vCPUs (Intel Xeon).", "single points in r²SCAN, with the search for lower states, in our DFT code (105 atoms): 97 s on 8 vCPUs (AMD EPYC).", "the free atom in r²SCAN, in our DFT code (1 atoms): 29 s on 8 vCPUs (AMD EPYC).", "the free atom in r²SCAN+rVV10, in our DFT code (1 atoms): 35 s on 8 vCPUs (AMD EPYC).", "the free atom in PBEsol, in our DFT code (1 atoms): 17 s on 8 vCPUs (AMD EPYC).", "the free atom in HSE06, in our DFT code (1 atoms): 22 s on 8 vCPUs (AMD EPYC).", "the free atom in DD-PBE0, in our DFT code (1 atoms): 32 s on 8 vCPUs (AMD EPYC).", "the guest's own crystal, relaxed in r²SCAN, in our DFT code (1 atoms): 8 s on 8 vCPUs (AMD EPYC).", "the guest's own crystal, relaxed in r²SCAN+rVV10, in our DFT code (1 atoms): 10 s on 8 vCPUs (AMD EPYC).", "the guest's own crystal, relaxed in PBEsol, in our DFT code (1 atoms): 7 s on 8 vCPUs (AMD EPYC)."]}